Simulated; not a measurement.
{"subject": "Diffusion of one O adatom on bare wurtzite ZnO(10-10)", "series": ["Adatoms on bare wurtzite ZnO(10-10), in which the adatom changes", "O adatoms on bare faces of compounds and semiconductors, in which the substrate changes"], "substrate": "The cell has Zn₆₄O₆₄ and one adatom, in 12.90 × 10.39 Å at 90°, and is 24.8 Å high. The slab was cut from the bulk crystal, with 4 bilayers, of which the lowest 2 are held. Its back is bare. Its lattice constants are r²SCAN+rVV10's. The clean slab was relaxed in each semilocal method, also from one random shake, which found nothing lower by over 0.02 eV.", "method": {"r²SCAN+rVV10": "Plane-wave PAW in the DFT code, with a cutoff of 570 eV (the middle of a smooth one), 2 × 2 k-points shifted off Γ, Gaussian smearing of 0.01 eV extrapolated to zero, and a dipole correction. Spin is collinear, with a free moment. Each site and saddle is converged to 0.03 eV/Å on DFT's own forces, and each saddle's DFT curvature along its path is negative or nearly zero, unless a doubt says otherwise. Forces had an SCF tolerance of 1e-6 eV an atom, which is looser than the default. Each energy had the default, and the program's search for lower electronic states.", "rev-vdW-DF2": "Converged in the same way in the same cell, with a cutoff of 510 eV. r²SCAN+rVV10's points didn't give its barriers, so it had a search of its own, from those paths.", "PBEsol": "Converged in the same way in the same cell, with a cutoff of 510 eV. r²SCAN+rVV10's points didn't give its barriers, so it had a search of its own, from those paths.", "HSE06+D3(BJ)": "Single points on r²SCAN+rVV10's structures, at 510 eV, with the search for lower electronic states. D3 has its published weights, under which its coefficients can jump along a path, so the barriers are HSE06's without it. Only each route's highest saddle was repeated.", "search": "The learned potential PET-MAD-S v1.6.0, corrected to this case's 121 r²SCAN+rVV10 points, proposed the structures. From 18 unlike places it found 9 sites and traced 22 paths between sites. Exchange with the surface's atoms isn't covered. Every energy here is DFT's, but which sites a saddle joins, and the stability of each point in other directions, rest on that corrected potential. One more round let routes stop at minima beneath the surface that lie above the lowest site, and gave no clearly lower route on the corrected potential.", "left_out": "The energies have no zero-point or thermal part, and no spin–orbit coupling. The cell is neutral, and the surface has no defects but those named."}, "known_errors": ["Against 87 measured barriers on flat faces, mostly of metals, r²SCAN+rVV10's median error is 26% (0.08 eV), more often too high than too low, which misses our mark of 20%. Between cases that share an adatom or a substrate and differ by over 0.1 eV, it has the right order in 169 of 186 pairs, with a mean error of 47% of the mean difference. The measurements have errors too, and those of different laboratories sometimes differ severalfold. Only 9 of them aren't on metals (Ge(001), Si(001), TiO2(110), graphene), and there the median error is 31% (0.09 eV), or 26% in PBEsol.", "Against 26 measured adsorption energies of metal atoms, nearly all on metals, r²SCAN+rVV10's median error is 26% (0.53 eV; always guessing the measured median gives 15%), and it binds too strongly in 21. That misses our mark of 10%.", "A harder search from other starts, begun on another potential, was made for 19 random cases of this sort (4 slower ones, on the less symmetric faces above all, had not ended, and may do worse). It changed 1 of 18 barriers by over 0.03 eV (+0.12 eV), and 3 more had a value in only one of the searches. Rearranged structures are only met by chance, and it met one over 0.1 eV below the usual search's lowest in 4 of those cases. In one its lowest site was 0.1 eV (3%) lower.", "Thicker or wider slabs of this sort weren't tried with an adatom."], "meanings": "An adsorption energy is from the clean slab and the free atom, and is negative where the atom binds. A barrier for hopping is the highest saddle on the lowest route that was found from the adatom's lowest site to a copy of it, less that site's energy. A structure counts as rearranged, and not as a site, if an atom of the slab has left its place, or if the adatom lies over 2 Å below where it would touch the slab from above (by covalent radii).", "doubts": ["Some of these results are doubtful; see the notes after them."], "energies_eV": {"barrier for hopping, in the easiest direction": {"r²SCAN+rVV10": 0.693, "rev-vdW-DF2": 0.756, "PBEsol": 0.845, "HSE06": 0.775}, "barrier for hopping, in any other direction": {"r²SCAN+rVV10": 0.705, "PBEsol": 0.845, "HSE06": 1.11}, "adsorption energy": {"r²SCAN+rVV10": -1.791, "rev-vdW-DF2": -2.143, "PBEsol": -2.377, "HSE06+D3(BJ)": -1.628}}, "not_found": ["rev-vdW-DF2 has no barrier for hopping in any other direction, as it didn't converge on a saddle at the top of the path."], "agreement_between_methods": ["The barrier for hopping spans 0.152 eV among these 4 methods, or 20% of their mean size.", "The adsorption energy spans 0.749 eV among these 4 methods, or 38% of their mean size.", "They agree on the sign of each energy that more than one of them gives."], "rates_per_second": {"about": "At 25, 100, 250 and 400 °C, for crossing one copy of that saddle from the site that its barrier counts from, by transition-state theory with no tunnelling or recrossing. Every method takes r²SCAN+rVV10's prefactors, which treat the adatom alone, on a held slab, as a quantum harmonic oscillator. The prefactors haven't been checked against measurements, and an error of 0.1 eV in a barrier changes a rate 49-fold at 25 °C and 5.6-fold at 400 °C.", "hopping, in the easiest direction": {"prefactor": "8.2e13, 7.1e13, 6.2e13, 5.9e13 (assumed to be that for hopping in any other direction, so these rates may be tenfold off or more)", "r²SCAN+rVV10": "1.6e2, 3.1e4, 1.3e7, 3.8e8", "rev-vdW-DF2": "1.4e1, 4.4e3, 3.3e6, 1.3e8", "PBEsol": "4.2e-1, 2.7e2, 4.5e5, 2.8e7", "HSE06": "6.5e0, 2.4e3, 2.1e6, 9.3e7", "fastest_over_slowest": "3.7e2, 1.1e2, 29, 14"}, "hopping, in any other direction": {"prefactor": "8.2e13, 7.1e13, 6.2e13, 5.9e13 (from vibrations of 4.6, 15.5 and 17.5 THz at the site, and 1.8 and 12.9 THz across the saddle)", "r²SCAN+rVV10": "9.9e1, 2.1e4, 1.0e7, 3.1e8", "PBEsol": "4.2e-1, 2.7e2, 4.5e5, 2.8e7", "HSE06": "1.4e-5, 7.2e-2, 1.3e3, 2.9e5", "fastest_over_slowest": "7.0e6, 3.0e5, 8.0e3, 1.1e3"}}, "routes_in_r²SCAN+rVV10": {"barrier for hopping, in the easiest direction": "The route runs along [1-210]. On the corrected potential the route has 12 moves, of 1.0, 0.4, 1.1, 0.7, 0.9, 1.3, 1.3, 0.9, 0.7, 1.1, 0.4 and 1.0 Å, and advances by (-3.2, 0.0) Å. At its highest saddle it is mostly the surface's atoms that move.", "barrier for hopping, in any other direction": "The route runs across [1-210]. On the corrected potential the route has 6 moves, of 1.0, 0.4, 1.1, 2.0, 2.4 and 1.0 Å, and advances by (0.0, 5.2) Å."}, "sites_and_saddles_in_r²SCAN+rVV10": {"lowest site": {"nearest_neighbours_A": "1 O at 1.51, 1 Zn at 1.86", "height_over_the_clean_slab's_outermost_atom_A": 1.15, "most_displaced_atom_of_the_slab": "Zn, by 0.45 Å", "adatom's_Bader_charge_e": -0.58, "adatom's_Hirshfeld_moment_muB": 0.0, "highest_filled_and_lowest_empty_level_at_the_sampled_k_points_from_the_vacuum_eV": {"r²SCAN+rVV10": [-5.86, -4.47], "HSE06+D3(BJ)": [-6.7, -4.02]}, "atoms_around_the_adatom_A": "O 0.00 0.00 0.00; O 0.00 0.86 -1.24; Zn 0.00 -1.44 -1.18; Zn 1.71 1.28 -2.00; Zn -1.71 1.28 -2.00; O 1.60 -1.96 -2.11; O -1.60 -1.96 -2.11; O 3.25 0.65 -1.14; O -3.26 0.65 -1.13; Zn 3.20 -1.16 -1.46; Zn -3.21 -1.17 -1.46"}, "saddle of the hop in the easiest direction": {"energy_over_the_lowest_site_eV": 0.693, "nearest_neighbours_A": "1 O at 1.51, 1 Zn at 1.88, 1 Zn at 1.94", "height_over_the_clean_slab's_outermost_atom_A": 0.53, "most_displaced_atom_of_the_slab": "O, by 1.03 Å, with its neighbours 1 O at 1.51, 1 Zn at 1.90 Å", "adatom's_Bader_charge_e": -0.71, "adatom's_Hirshfeld_moment_muB": 0.0, "highest_filled_and_lowest_empty_level_at_the_sampled_k_points_from_the_vacuum_eV": {"r²SCAN+rVV10": [-5.61, -4.5], "HSE06+D3(BJ)": [-6.42, -4.06]}, "adatom's_rough_share_of_the_motion_along_the_path": 0.11, "atoms_around_the_adatom_A": "O 0.00 0.00 0.00; O 1.46 0.35 0.16; Zn 0.67 -1.61 -0.71; Zn -1.02 0.96 -1.34; O -2.64 0.33 -0.55; O -0.96 -2.32 -1.51; Zn 2.41 0.99 -1.36; Zn -2.54 -1.47 -0.86; O -0.88 2.89 -1.47; O -0.90 0.33 -3.25; O 2.28 -2.26 -1.45; Zn -0.92 -1.64 -3.38; Zn 0.72 3.75 -0.83; O 2.28 0.33 -3.25; O 2.31 2.94 -1.52; O 4.03 0.39 -0.56"}, "saddle of the hop in another direction": {"energy_over_the_lowest_site_eV": 0.705, "nearest_neighbours_A": "1 Zn at 1.87", "height_over_the_clean_slab's_outermost_atom_A": 1.8, "most_displaced_atom_of_the_slab": "Zn, by 0.36 Å", "adatom's_Bader_charge_e": -0.41, "adatom's_Hirshfeld_moment_muB": 1.36, "cell's_moment_muB": 2.0, "highest_filled_and_lowest_empty_level_at_the_sampled_k_points_from_the_vacuum_eV": {"r²SCAN+rVV10": [-6.35, -6.07], "HSE06+D3(BJ)": [-7.01, -5.75]}, "adatom's_rough_share_of_the_motion_along_the_path": 0.97, "atoms_around_the_adatom_A": "O 0.00 0.00 0.00; Zn -0.40 -0.19 -1.82; O -0.41 1.73 -2.00; O 1.19 -0.86 -2.76; O -1.97 -0.85 -2.74; Zn 2.81 -0.08 -2.13; Zn 1.25 2.33 -2.66; O 2.83 1.74 -1.82; O -0.40 -3.46 -1.83; Zn 1.21 -2.82 -2.62; Zn -2.06 2.34 -2.66"}, "other site 1": {"energy_over_the_lowest_site_eV": 0.255, "nearest_neighbours_A": "2 Zn at 1.95", "height_over_the_clean_slab's_outermost_atom_A": 1.15, "most_displaced_atom_of_the_slab": "Zn, by 0.40 Å", "adatom's_Bader_charge_e": -0.69, "adatom's_Hirshfeld_moment_muB": 0.92, "cell's_moment_muB": 2.0, "atoms_around_the_adatom_A": "O 0.00 0.00 0.00; Zn -1.46 0.57 -1.15; Zn 1.46 0.57 -1.15; O 0.00 -0.17 -2.34; Zn 0.00 -2.07 -1.96; O 1.61 2.46 -1.26; O -1.61 2.46 -1.26; O -1.61 -2.74 -1.18; O 1.61 -2.74 -1.18; Zn 0.00 3.04 -2.02; O -3.14 -0.08 -2.00; O 3.14 -0.08 -2.00; Zn 0.00 0.58 -4.10"}}, "in_the_other_searches": {"rev-vdW-DF2": {"lowest site": {"nearest_neighbours_A": "1 O at 1.51, 1 Zn at 1.87", "size_of_the_adatom's_moment_muB": 0.0}, "saddle of the easiest hop": {"nearest_neighbours_A": "1 Zn at 1.89", "size_of_the_adatom's_moment_muB": 1.09}}, "PBEsol": {"lowest site": {"nearest_neighbours_A": "1 O at 1.49, 1 Zn at 1.85", "size_of_the_adatom's_moment_muB": 0.0}, "saddle of the easiest hop": {"nearest_neighbours_A": "1 Zn at 1.87, 1 Zn at 2.13", "size_of_the_adatom's_moment_muB": 1.01}}}, "clean_surface": {"band_edges_on_a_Γ_centred_2x2_mesh_from_the_vacuum_eV": {"r²SCAN+rVV10": [-5.91, -4.65], "HSE06+D3(BJ)": [-6.7, -4.17]}, "the_same_at_the_k_points_of_the_adatom's_runs,_which_can_miss_the_edges": {"r²SCAN+rVV10": [-6.07, -4.2], "HSE06+D3(BJ)": [-6.86, -3.74]}}, "free_atom": {"moment_muB": {"r²SCAN+rVV10": 2.0, "rev-vdW-DF2": 2.0, "PBEsol": 2.0, "HSE06+D3(BJ)": 2.0}}, "notes_on_the_results": {"doubts": ["The search in r²SCAN+rVV10, rev-vdW-DF2 and PBEsol ended with a site or path that DFT hadn't converged and that might change a barrier.", "In rev-vdW-DF2 and PBEsol the spin differs between a site and its saddle. The barrier assumes that it changes freely, and a crossing of the two states elsewhere on the path could lie higher.", "In r²SCAN+rVV10, PBEsol and HSE06+D3(BJ) the spin differs between a site and its saddle. The barrier assumes that it changes freely, and a crossing of the two states elsewhere on the path could lie higher."]}, "run_times": ["r²SCAN+rVV10 relaxation of a clean slab (128 atoms): 177 s on 16 vCPUs (AMD EPYC).", "search for sites and paths on the learned potential PET-MAD-S v1.6.0 (129 atoms): 658 s on 16 vCPUs (AMD EPYC).", "r²SCAN+rVV10 single points that steer the search in the DFT code, 17 runs (129 atoms): 210 to 1,082 s each on 16 vCPUs (AMD EPYC, AMD EPYC 9755, Intel Xeon, Intel Xeon 6975P-C, Intel Xeon Platinum 8488C).", "search for sites and paths on the learned potential PET-MAD-S v1.6.0, corrected to the DFT points so far, 47 runs (129 atoms): 496 to 3,822 s each on 16 vCPUs (AMD EPYC, Intel Xeon).", "r²SCAN+rVV10 points that settle a minimum, and its search for lower states, in the DFT code, 2 runs (129 atoms): 788 to 2,815 s each on 16 vCPUs (Intel Xeon).", "r²SCAN+rVV10 points that settle a saddle, and its search for lower states, in the DFT code, 11 runs (129 atoms): 780 to 2,678 s each on 16 vCPUs (AMD EPYC, Intel Xeon).", "r²SCAN+rVV10 points that settle a saddle, and its search for lower states, in the DFT code, 4 runs (129 atoms): 64 to 123 s each on one H100.", "r²SCAN+rVV10 single points that steer the search in the DFT code, 2 runs (129 atoms): 18 to 20 s each on one H100.", "r²SCAN+rVV10 single point of a clean slab, with the search for lower states, in the DFT code (128 atoms): 124 s on 16 vCPUs (AMD EPYC).", "r²SCAN+rVV10 states of a free atom in the DFT code (1 atoms): 51 s on 8 vCPUs (AMD EPYC).", "r²SCAN+rVV10 single point of a clean slab, for its band edges, in the DFT code (128 atoms): 7 s on one H200.", "r²SCAN+rVV10 single points for the adatom's vibrations in the DFT code, 2 runs (129 atoms): 19 to 41 s each on one H100.", "rev-vdW-DF2 relaxation of a clean slab, 2 runs (128 atoms): 33 to 136 s each on 16 vCPUs (AMD EPYC).", "rev-vdW-DF2 single point of a clean slab, with the search for lower states, in the DFT code (128 atoms): 88 s on 16 vCPUs (AMD EPYC).", "rev-vdW-DF2 states of a free atom in the DFT code (1 atoms): 38 s on 8 vCPUs (AMD EPYC).", "rev-vdW-DF2 points that settle a minimum, and its search for lower states, in the DFT code, 2 runs (129 atoms): 34 to 76 s each on one H100.", "rev-vdW-DF2 points that settle a saddle, and its search for lower states, in the DFT code, 32 runs (129 atoms): 37 to 223 s each on one H100.", "rev-vdW-DF2 single points that steer the search in the DFT code, 22 runs (129 atoms): 13 to 35 s each on one H100.", "PBEsol relaxation of a clean slab, 2 runs (128 atoms): 18 to 107 s each on 16 vCPUs (AMD EPYC).", "PBEsol single point of a clean slab, with the search for lower states, in the DFT code (128 atoms): 101 s on 16 vCPUs (AMD EPYC).", "PBEsol states of a free atom in the DFT code (1 atoms): 16 s on 8 vCPUs (AMD EPYC).", "PBEsol points that settle a minimum, and its search for lower states, in the DFT code, 5 runs (129 atoms): 33 to 54 s each on one H100.", "PBEsol points that settle a saddle, and its search for lower states, in the DFT code, 22 runs (129 atoms): 34 to 164 s each on one H100.", "PBEsol single points that steer the search in the DFT code, 18 runs (129 atoms): 12 to 21 s each on one H100.", "HSE06+D3(BJ) single point of a clean slab, with the search for lower states, in the DFT code (128 atoms): 51 s on one H200.", "HSE06+D3(BJ) states of a free atom in the DFT code (1 atoms): 41 s on 8 vCPUs (AMD EPYC).", "HSE06+D3(BJ) single point of a clean slab, for its band edges, in the DFT code (128 atoms): 11 s on one H200.", "HSE06+D3(BJ) single points, with the search for lower states, in the DFT code (129 atoms): 238 s on one H100."]}